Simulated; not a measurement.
{"material": "amorphous SiO₂/largely crystalline HfO₂ with an oxide layer of 75% U and 25% Be", "family": "dipole layers between amorphous silica and largely crystalline hafnia", "design": {"dopant": "Be", "codopant": "U", "share": 75}, "added_cations_1e14_per_cm2": {"Be": 1.81, "U": 5.44}, "method": "Learned potentials made this structure. NEP89 quenched the two films, and PET-MAD relaxed them, and then, with every mass set to 25 u, melted the middle of the stack at 5000 K, held it at 3200 K for 4.5 ps, cooled it to 1400 K in 9 ps and then to 100 K, and relaxed it. r²SCAN at 500 eV (PAW, Γ point, dipole correction) then relaxed it for up to 12 steps, towards 0.12 eV/Å. Atoms tagged 0 stayed where the potentials put them, and those tagged 2 moved as one body. The undoped stacks' and crystalline oxides' values were calculated beforehand in the DFT code, with the same PAW files. A threshold shift is the vacuum step of a blank, which is the same stack with a layer of HfO₂, less this stack's.", "check_against_measurements": "This method missed its check: for six elements, differences between mean shifts were 0.32 V off, where 0.25 was allowed and predicting no change gives 0.44. That supports a large change's direction, and not its size. The other quantities are unchecked. No measured shift was compared for Be. No measured shift was compared for U.", "limits": "There is no silicon channel, gate metal or fixed charge, and the layer was put at the interface by hand. The potentials have no explicit long-range electrostatics. PET-MAD's energies favour large dipoles more than r²SCAN's do, so it probably exaggerates differences between layers. The slab's free faces can set its gap. The melt's height is fixed by an assumed volume for each oxide, which the added thickness mostly repeats.", "note": "This is one small glass. Its step scatters from glass to glass by 0.6 to 1.2 V, depending on the layer, so only the mean of many is a prediction. A state's shares are as the DFT code divides it among the atoms, and another division would give other shares.", "zero_of_the_shifts": "The blank only adds HfO₂ to HfO₂, which should shift nothing, yet its vacuum step lies 0.26 ± 0.05 V from that of the stack with no layer, for an unknown cause. So the zero of these shifts is unsure by about that much, and those from the blank were mostly more negative than the measured ones. This layer's mean shift is negative from the blank and positive from the stack with no layer, so the calculation doesn't show which way it moves a threshold.", "threshold_shift_of_all_cells_V": {"mean": -0.044, "standard_error": 0.062, "cells": 123, "mean_from_the_stack_with_no_layer": 0.228}, "r2SCAN": {"vacuum_step_hafnia_less_silica_eV": -2.414, "slab_gap_eV": 0.952, "highest_filled_state_shares": {"O": 0.93, "Si": 0.05, "Hf": 0.0, "U": 0.0, "Be": 0.02}, "lowest_empty_state_shares": {"O": 0.12, "Si": 0.0, "Hf": 0.01, "U": 0.86, "Be": 0.0}, "threshold_shift_V": 0.028, "largest_force_left_eV_per_angstrom": 0.23, "dopants": {"Be": {"effective_coordination_number": 3.45, "oxygen_bond_angstrom": 1.583, "share_of_its_oxygens_on_Si": 0.57, "share_of_its_oxygens_on_Hf": 0.29}, "U": {"effective_coordination_number": 4.97, "oxygen_bond_angstrom": 2.042, "share_of_its_oxygens_on_Si": 0.09, "share_of_its_oxygens_on_Hf": 0.76}}, "Si_O_Si_bridges": 41, "oxygens_on_one_Si": 14, "O_O_bonds": 0}, "structure_from_the_learned_potentials": {"cell_angstrom": [10.5, 10.5, 30.0], "elements": "O Si Si Si O O O Si O O O Si Si O Si O Si Si Si O Si O O Si O O O Si Si O O O O O Si O O Si O O Si O O O O Si O O Si O O O O Si O Si O O O Si Si O O Si O O O O O O O O Hf O O Hf O O O O Hf O O Hf Hf O Hf O O O Hf O Hf O O O O O Hf O Hf O O O Hf O O Hf O O Hf Hf O O Hf O O O O Hf Hf O O O O Hf O Hf O O Hf O O O Hf O O O Hf O Hf O O Hf O O O O U U O O O U O O O O O O O O O U O O Be U Be O U O", "tags": "1110001111100100011011100101100111000101100000110010101100000111001000012121221112122112221111122121211122121111212222112211112222121122222211211111111111111111111111111111", "positions_angstrom": [[4.581, 6.426, 15.563], [6.022, 4.323, 10.52], [6.394, 7.29, 9.312], [1.159, 3.825, 6.081], [6.919, 7.622, 6.096], [6.469, 1.469, 6.318], [0.467, 5.345, 12.594], [9.756, 5.459, 11.494], [5.495, 7.101, 19.084], [7.695, 1.041, 11.315], [7.847, 7.419, 13.158], [8.874, 3.632, 6.406], [10.361, 4.846, 8.581], [2.085, 9.113, 12.885], [3.841, 4.795, 5.885], [1.033, 4.197, 7.667], [7.846, 0.888, 6.995], [7.064, 1.459, 9.895], [4.747, 9.922, 9.985], [4.77, 3.497, 5.486], [7.969, 5.928, 13.651], [9.928, 0.875, 10.207], [0.792, 0.556, 14.839], [8.081, 8.376, 6.98], [1.217, 0.791, 8.317], [8.503, 4.901, 12.474], [1.856, 8.238, 7.498], [0.786, 1.632, 13.619], [0.514, 10.457, 9.494], [8.982, 2.022, 6.7], [10.392, 9.069, 8.95], [7.665, 0.145, 18.967], [5.542, 8.481, 10.061], [9.446, 6.968, 11.125], [2.26, 1.358, 7.215], [3.602, 4.779, 7.484], [3.718, 9.927, 8.708], [9.192, 0.5, 11.628], [2.317, 4.683, 5.292], [7.004, 3.108, 9.991], [3.068, 6.362, 16.107], [7.567, 8.204, 8.54], [1.594, 2.268, 6.066], [10.159, 4.002, 5.455], [4.715, 6.122, 5.563], [6.066, 3.047, 6.369], [10.479, 8.11, 14.171], [5.586, 0.795, 9.817], [0.318, 7.854, 7.974], [0.245, 6.421, 8.747], [1.632, 10.154, 10.594], [8.157, 9.908, 6.439], [2.2, 1.284, 12.707], [4.162, 3.597, 8.426], [10.089, 4.49, 10.163], [5.676, 5.229, 15.629], [7.372, 3.883, 5.844], [3.384, 2.216, 8.027], [7.768, 0.681, 8.581], [3.17, 9.232, 7.332], [5.41, 7.195, 6.573], [4.45, 4.06, 9.942], [6.548, 5.885, 10.218], [2.49, 10.306, 11.92], [5.585, 6.609, 8.088], [2.811, 0.039, 6.438], [5.163, 1.515, 17.371], [9.612, 7.793, 6.853], [8.996, 4.578, 7.729], [4.389, 8.449, 6.641], [5.712, 3.369, 7.941], [6.634, 5.309, 14.356], [4.406, 10.402, 24.279], [2.109, 8.685, 21.066], [5.879, 10.404, 22.894], [3.527, 3.617, 20.618], [3.114, 8.66, 24.651], [8.399, 6.902, 22.7], [7.302, 1.632, 21.098], [3.182, 9.005, 18.939], [3.554, 10.419, 20.568], [8.402, 3.403, 22.701], [2.11, 5.04, 21.041], [4.406, 3.403, 24.282], [6.99, 5.156, 23.186], [5.202, 10.31, 19.287], [1.22, 8.495, 18.356], [5.874, 6.904, 22.892], [0.307, 1.652, 24.702], [0.307, 8.654, 24.705], [6.565, 8.818, 18.648], [2.647, 7.746, 16.806], [8.745, 3.435, 20.594], [4.569, 1.769, 20.774], [10.354, 3.632, 19.246], [3.153, 10.404, 22.694], [5.554, 8.652, 24.707], [7.458, 8.549, 20.61], [9.658, 3.403, 24.282], [0.395, 1.804, 17.337], [1.74, 5.157, 23.18], [0.112, 10.108, 19.246], [5.388, 9.173, 16.927], [6.366, 5.173, 17.065], [1.744, 1.655, 23.179], [0.622, 6.906, 22.889], [5.743, 4.012, 12.082], [6.994, 1.653, 23.187], [1.924, 1.597, 20.995], [9.777, 1.636, 20.654], [0.487, 5.033, 14.502], [1.131, 5.047, 18.516], [5.878, 3.404, 22.895], [2.389, 3.403, 18.842], [1.743, 8.656, 23.178], [0.627, 10.405, 22.888], [0.305, 5.154, 24.705], [5.552, 5.154, 24.708], [0.2, 5.176, 16.783], [3.868, 3.112, 17.159], [9.656, 6.904, 24.282], [8.404, 10.397, 22.701], [4.688, 5.269, 20.654], [10.425, 6.878, 18.841], [7.905, 8.158, 17.401], [6.13, 1.68, 19.379], [3.151, 3.406, 22.698], [9.661, 10.401, 24.281], [8.365, 5.156, 24.656], [8.367, 1.656, 24.657], [8.842, 10.323, 20.55], [3.111, 5.159, 24.651], [8.185, 5.96, 18.788], [5.335, 1.553, 13.605], [6.992, 8.654, 23.185], [3.147, 6.913, 22.696], [0.626, 3.406, 22.889], [3.115, 1.656, 24.65], [4.403, 6.905, 24.28], [5.555, 1.653, 24.708], [6.277, 5.156, 19.13], [3.167, 4.267, 13.07], [8.365, 8.653, 24.658], [9.181, 6.712, 17.003], [2.333, 6.653, 19.069], [0.087, 8.111, 16.693], [9.871, 8.531, 21.05], [2.017, 6.309, 14.853], [4.343, 2.965, 13.26], [3.627, 7.196, 20.494], [9.199, 9.484, 12.002], [1.662, 10.08, 17.018], [9.975, 1.444, 12.722], [3.847, 10.267, 17.171], [4.664, 8.662, 21.2], [3.226, 9.587, 15.122], [7.433, 3.308, 19.107], [4.019, 10.196, 11.419], [9.079, 5.818, 14.949], [2.873, 0.907, 18.802], [7.31, 5.169, 21.028], [9.848, 5.206, 21.079], [2.868, 5.027, 17.036], [0.886, 1.654, 19.179], [2.813, 1.707, 16.258], [4.925, 3.528, 18.913], [8.854, 8.008, 12.111], [1.477, 8.794, 14.854], [1.317, 1.022, 16.265], [4.802, 3.814, 15.456], [8.962, 6.855, 20.588], [0.864, 3.09, 14.312]]}, "structure_after_r2SCAN": {"cell_angstrom": [10.5, 10.5, 30.0], "elements": "O Si Si Si O O O Si O O O Si Si O Si O Si Si Si O Si O O Si O O O Si Si O O O O O Si O O Si O O Si O O O O Si O O Si O O O O Si O Si O O O Si Si O O Si O O O O O O O O Hf O O Hf O O O O Hf O O Hf Hf O Hf O O O Hf O Hf O O O O O Hf O Hf O O O Hf O O Hf O O Hf Hf O O Hf O O O O Hf Hf O O O O Hf O Hf O O Hf O O O Hf O O O Hf O Hf O O Hf O O O O U U O O O U O O O O O O O O O U O O Be U Be O U O", "tags": "1110001111100100011011100101100111000101100000110010101100000111001000012121221112122112221111122121211122121111212222112211112222121122222211211111111111111111111111111111", "positions_angstrom": [[5.039, 5.86, 15.373], [6.024, 4.316, 10.539], [6.408, 7.268, 9.301], [1.159, 3.825, 6.081], [6.919, 7.622, 6.096], [6.469, 1.469, 6.318], [0.774, 4.944, 12.499], [10.001, 5.226, 11.504], [6.067, 6.443, 18.978], [7.767, 0.96, 11.317], [8.125, 7.073, 13.346], [8.874, 3.632, 6.406], [10.361, 4.846, 8.581], [2.284, 8.879, 12.844], [3.841, 4.795, 5.885], [1.033, 4.197, 7.667], [7.846, 0.888, 6.995], [7.101, 1.424, 9.923], [4.789, 9.892, 9.941], [4.77, 3.497, 5.486], [8.391, 5.571, 13.722], [10.034, 0.774, 10.346], [1.21, 0.09, 14.857], [8.081, 8.376, 6.98], [1.217, 0.791, 8.317], [8.775, 4.616, 12.454], [1.856, 8.238, 7.498], [0.892, 1.193, 13.69], [0.57, 10.414, 9.499], [8.982, 2.022, 6.7], [10.392, 9.069, 8.95], [8.305, -0.526, 18.886], [5.556, 8.451, 10.045], [9.734, 6.766, 11.286], [2.26, 1.358, 7.215], [3.602, 4.779, 7.484], [3.718, 9.927, 8.708], [9.195, 0.265, 11.664], [2.317, 4.683, 5.292], [6.991, 3.068, 10.071], [3.548, 5.872, 15.985], [7.567, 8.204, 8.54], [1.594, 2.268, 6.066], [10.159, 4.002, 5.455], [4.715, 6.122, 5.563], [6.066, 3.047, 6.369], [10.82, 7.81, 14.14], [5.613, 0.777, 9.832], [0.318, 7.854, 7.974], [0.245, 6.421, 8.747], [1.691, 9.943, 10.545], [8.157, 9.908, 6.439], [2.246, 1.032, 12.666], [4.162, 3.597, 8.426], [10.204, 4.354, 10.117], [6.016, 4.579, 15.499], [7.372, 3.883, 5.844], [3.384, 2.216, 8.027], [7.768, 0.681, 8.581], [3.17, 9.232, 7.332], [5.41, 7.195, 6.573], [4.456, 4.028, 9.96], [6.573, 5.863, 10.22], [2.562, 10.091, 11.852], [5.585, 6.609, 8.088], [2.811, 0.039, 6.438], [5.759, 0.913, 17.272], [9.612, 7.793, 6.853], [8.996, 4.578, 7.729], [4.389, 8.449, 6.641], [5.712, 3.369, 7.941], [7.262, 4.768, 14.572], [5.082, 9.733, 24.205], [2.754, 8.013, 20.96], [6.554, 9.734, 22.82], [4.115, 2.901, 20.548], [3.789, 7.99, 24.577], [9.074, 6.232, 22.626], [7.988, 0.977, 21.002], [3.804, 8.431, 18.848], [4.21, 9.77, 20.483], [9.077, 2.733, 22.627], [2.782, 4.396, 20.987], [5.082, 2.734, 24.208], [7.666, 4.486, 23.111], [5.853, 9.666, 19.224], [1.847, 7.893, 18.337], [6.549, 6.234, 22.818], [0.983, 0.983, 24.628], [0.982, 7.985, 24.63], [7.144, 8.176, 18.524], [3.236, 7.236, 16.775], [9.37, 2.78, 20.504], [5.243, 1.066, 20.779], [10.977, 3.007, 19.178], [3.828, 9.734, 22.619], [6.23, 7.982, 24.633], [8.094, 7.862, 20.473], [10.334, 2.733, 24.208], [0.967, 1.267, 17.297], [2.415, 4.488, 23.106], [0.742, 9.506, 19.184], [5.93, 8.567, 16.834], [6.298, 4.223, 17.052], [2.419, 0.985, 23.104], [1.298, 6.237, 22.815], [5.676, 4.046, 12.119], [7.669, 0.984, 23.113], [2.602, 1.056, 20.934], [10.444, 0.997, 20.588], [1.004, 4.579, 14.367], [1.708, 4.44, 18.344], [6.554, 2.734, 22.821], [3.026, 2.844, 18.708], [2.418, 7.986, 23.103], [1.303, 9.735, 22.814], [0.98, 4.485, 24.63], [6.227, 4.485, 24.634], [0.721, 4.631, 16.668], [4.562, 2.595, 17.09], [10.332, 6.234, 24.207], [9.08, 9.728, 22.627], [5.314, 4.605, 20.582], [11.003, 6.262, 18.75], [8.439, 7.598, 17.202], [6.751, 1.011, 19.322], [3.826, 2.736, 22.624], [10.336, 9.731, 24.207], [9.04, 4.486, 24.581], [9.043, 0.986, 24.582], [9.491, 9.688, 20.451], [3.786, 4.49, 24.577], [8.654, 5.379, 18.579], [5.549, 1.32, 13.069], [7.667, 7.984, 23.111], [3.822, 6.243, 22.621], [1.301, 2.736, 22.815], [3.79, 0.987, 24.576], [5.079, 6.236, 24.206], [6.23, 0.984, 24.633], [6.836, 4.468, 19.067], [3.103, 3.841, 13.34], [9.04, 7.983, 24.584], [9.769, 6.201, 16.882], [2.919, 6.018, 18.987], [0.686, 7.6, 16.666], [10.502, 7.865, 20.932], [2.441, 5.986, 14.78], [4.4, 2.634, 13.042], [4.259, 6.506, 20.42], [9.056, 9.234, 11.934], [2.241, 9.563, 16.957], [10.018, 0.966, 12.916], [4.403, 9.688, 16.98], [5.315, 7.974, 21.096], [3.773, 9.057, 15.032], [8.053, 2.669, 19.018], [4.085, 10.115, 11.387], [9.645, 5.452, 14.875], [3.499, 0.333, 18.783], [7.951, 4.505, 20.926], [10.473, 4.601, 20.962], [3.351, 4.485, 16.847], [1.531, 1.062, 19.103], [3.398, 1.198, 16.202], [5.523, 2.782, 18.964], [8.994, 7.745, 12.217], [1.882, 8.349, 14.81], [1.905, 0.542, 16.213], [5.157, 3.21, 15.141], [9.546, 6.21, 20.466], [0.949, 2.62, 14.409]]}, "run_times": ["melt and quench of 2 cells with the learned potential PET-MAD, 64 runs (172 atoms): 2,895 to 4,950 s each on 4 vCPUs (AMD EPYC, Intel Xeon).", "r²SCAN relaxation, 128 runs (172 atoms): 465 to 4,455 s each on 16 vCPUs (AMD EPYC, Intel Xeon).", "HSE06 single point, 4 runs (172 atoms): 569 to 924 s each on 16 vCPUs (AMD EPYC)."]}